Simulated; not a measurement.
{"formula": "SrSnF6", "space_group": "Fm-3m", "property": "point defect", "of": {"defect": "Yb on Sr's site"}, "method": {"name": "r²SCAN supercell at one k-point, searched from several starting structures in PBEsol, corrected for its size, and set against HSE06's band edges", "program": "VASP 6.6.1, with our DFT code for the band edges and the permittivity, and pydefect 0.10.1 for the correction", "known_error": "Levels of a 4f shell weren't checked against measurement, but in r²SCAN Eu's lay 1.1 and 2.9 eV nearer the valence band, in two crystals, than an empirical model of spectra puts them; formation energies were 0.5 eV off for Schottky and Frenkel pairs, nearly all in halides, and a like calculation of neutral oxygen vacancies was 0.8 eV off."}, "notes": ["An electron that might trap itself beside it wasn't sought. Only the nearest neighbours are listed, so longer bonds may be left out.", "The remaining notes are on the crystal's structure and ground state.", "The gap of a halide in r²SCAN is typically 25 to 35% too narrow, by our tests."], "caution": "Some of these results are doubtful; see the notes after them.", "values": {"stable_charges": null, "transition_levels": null, "formation_energy_with_fermi_level_at_valence_band_top_eV": null, "formation_energy_with_fermi_level_in_mid_gap_eV": null}, "structure": {"cell": {"a": 8.756}, "sites": [["Sr", "4a", 0, 0, 0], ["Sn", "4b", 0.5, 0.5, 0.5], ["F", "24e", 0.275, 0, 0]], "relaxed_in": "r²SCAN", "starting_structure": "a calculated one, made by putting other elements into a structure from the Materials Project or the Crystallography Open Database and relaxing it with the learned potential PET-OMat"}, "ground_state": {"method": "r²SCAN", "program": "our DFT code", "energy_above_hull_meV_per_atom": 16, "magnetic_order": "none"}, "notes_on_the_results": {"notes": ["Charges from +2 to −4 were calculated, in a supercell of 48 atoms whose images lie 10.7 Å apart. There, at one mean-value k-point, away from Γ, VASP relaxed 23 defect structures with PBEsol, and then, with r²SCAN, the best at each charge that the defect held. A relaxation stops, often at its first step in the second functional, once it is predicted to gain under 4 meV more in the first or 8 meV in the second, and that gain is counted. One that runs out of steps may have up to 50 meV left. The size correction (after Kumagai and Oba) uses a static permittivity of 4.3.", "The band edges are HSE06's, by our DFT code, 8.1 eV apart. Aligned by the mean electrostatic potential, HSE06's valence-band top lies 1.13 eV below r²SCAN's, and its conduction-band bottom 0.24 eV above r²SCAN's, whose gap is 6.72 eV with the supercell's settings. These values leave out spin–orbit coupling, which hardly changes the ground state's gap. Unless it is said below, a deep level stays put while those edges move, so its depth changes by that edge's shift.", "The defect's levels aren't settled, since at a charge of +2 and −3 a run didn't finish or didn't settle, and at a charge of −4 the whole cell rearranged. Started from the same rearrangement, the perfect supercell gains nothing that matters in PBEsol, so the rearrangement is the defect's own, and reaches too far for this cell.", "The study goes on without counting those runs of the defect, so none of the numbers below is settled. That leaves no calculated state at a charge of +2, −3 and −4, though one there may be stable. It may lie far lower, so any formation energy below may be far too high, and any charge beyond those that were calculated is a guess. As the Fermi level rises through the gap, the defect's charge goes from +1 to 0. (+1/0) lies 5.58 eV above the valence-band top and 2.52 eV below the conduction-band bottom.", "At a charge of 0, it has 6 F at 2.29 Å, where Sr had 6 F at 2.41 Å. At a charge of +1, with one unpaired electron and 98% of the atoms' spin on one Yb, it has 6 F at 2.19 Å, where Sr had 6 F at 2.41 Å.", "Formation energy, not settled: −0.41 eV with the Fermi level in mid-gap (−4.45 eV at the valence-band top and 1.13 eV at the conduction-band bottom), under the conditions of growth that favour the defect most, with chemical potentials, counted from the elements at 0 K, of −6.96 eV for Yb and −6.48 eV for Sr, in equilibrium with solid Sn₃F₈ from the Materials Project, solid YbSnF₇ (structure by analogy) and solid SrYbF₅ (structure by analogy). Where the energy is below zero, the defect would form until it had moved the Fermi level.", "At a charge of 0 the defect can capture a hole from the valence-band top, which frees 5.58 eV. Its luminescence isn't settled, since its levels aren't, so these numbers are only for information. The atoms then move, by 2.7 amu^½ Å in mass-weighted distance, and give 1.15 eV to phonons, so the emission peaks at 4.43 eV. Of that relaxation, 0.64 eV is the correction for the cell's size, mostly for the ions' polarisation beyond it. The motion and its forces are only those within the cell. By the forces that set off that motion, the phonons' mean energy is 59 meV, and so the Huang–Rhys factor is 19. That makes the band 0.62 eV wide at half its height in the cold, and 0.68 eV at 300 K. The two states' parabolas cross 4.3 eV up, which is the classical barrier to capture without light. Any error in HSE06's gap passes into these energies.", "At a charge of +2, −3 and −4 at least one starting structure didn't settle, or rearranged the whole cell, and is left out. Where Yb has a partly filled d or f shell, its levels are less sure, since r²SCAN misplaces such a shell. Spin–orbit coupling is left out, though it is strong in the f shell of Yb.", "These further numbers aren't settled. A state at a charge of −4 isn't counted, since the whole cell rearranged. If it is counted, then by r²SCAN's own states, at +1, 0, −1, −2 and −4, (0/−4) lies 0.43 eV below the conduction-band bottom.", "The remaining notes are on the crystal's structure and ground state.", "The crystal lies 16 meV per atom above another structure of this formula, one from our own calculations in space group P4_2/m."]}, "run_times": {"this_property": ["Our DFT code, HSE06 single point (8 atoms, 3×3×3 k-mesh): 7 s on 16 vCPUs (AMD EPYC).", "Our DFT code, r²SCAN single point with band energies (8 atoms, 5×5×5 k-mesh, bands at 4 k-points): 7 s on 4 vCPUs (AMD EPYC).", "Our DFT code, r²SCAN DFPT Γ-point phonons, permittivity and Born charges with their ground state (8 atoms, 4×4×4 k-mesh, further k-points of its own for the field's response): 36 s on 4 vCPUs (AMD EPYC).", "pydefect, finite-size charge corrections, 19 runs: 2 to 4 s each on 4 vCPUs, summing to 46 s.", "Its runs, timed or not, include those on the perfect crystal, and any on an element, but not those behind its hull of competing phases."]}}